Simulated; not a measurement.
{"formula": "In2CrZr2S6", "space_group": "C2/m", "property": "magnetic ground state among collinear orders", "method": {"name": "r²SCAN", "program": "dft", "known_error": "On insulators without a U in our tests, it told rightly whether a magnet has a net moment or is an antiferromagnet in 124 of 135, missed measured ordered moments by 0.4 μB on average, and gave an order to 9 of 22 that really have none. Its competing phases and elements may have used one too. Put on one zero, their energies agreed within 0.13 meV per atom in nine of ten, but about one magnetic run in fifty ended in another state."}, "notes": ["The moments are spins alone, and a site's is that within a sphere whose radius is about 0.4 of its atom's shortest bond."], "caution": "Some of these results are doubtful; see the notes after them.", "values": {"magnetic_order": "antiferromagnetic", "kind_of_order_is_decided_in_this_method": true, "net_moment_μB_per_formula_unit": 0.0, "site_moments_μB": {"Cr": [3.27, -3.27], "Zr": [0.03, -0.03]}, "list_of_orders": [{"order": "the ground state's order (spins opposed in 2/3 of the Cr–Cr pairs at 6.35 Å and all at 7.75 Å)", "energy_meV_per_magnetic_atom": -3.2}, {"order": "spins opposed in 2/3 of the Cr–Cr pairs at 6.35 Å and none at 7.75 Å", "energy_meV_per_magnetic_atom": -3.0}, {"order": "parallel spins", "energy_meV_per_magnetic_atom": 0}, {"order": "spins opposed in none of the Cr–Cr pairs at 6.35 Å and all at 7.75 Å", "energy_meV_per_magnetic_atom": 4.2}]}, "structure": {"cell": {"a": 6.346, "b": 11.029, "c": 7.746, "beta": 105.43}, "sites": [["In", "4g", 0, 0.1656, 0], ["Cr", "2c", 0, 0, 0.5], ["Zr", "4h", 0, 0.33, 0.5], ["S", "4i", 0.26, 0, 0.3156], ["S", "8j", 0.2359, 0.1672, 0.6986]], "relaxed_in": "r²SCAN", "starting_structure": "a calculated one from the Alexandria database"}, "ground_state": {"method": "r²SCAN", "program": "dft", "energy_above_hull_meV_per_atom": 51}, "notes_on_the_results": {"notes": ["By their coarse meshes of k-points, the list's energies can be several meV off.", "Spins are parallel out to 6.35 Å, and opposed in all of the Cr–Cr pairs at 6.36 Å and in all at 7.75 Å. With its spins parallel, the net moment is 3.92 μB per formula unit, which counts the spin outside the spheres too.", "This is the lowest state found from six collinear starts. The list's distances and energies, per Cr, are from rougher runs with fewer k-points, on the structure relaxed from parallel spins. With the two compared states relaxed and with the full k-points, this state lies 4.4 meV per Cr below parallel spins. The list leaves out further states, from +1.9 up.", "Calculated moments can open a gap as narrow as this crystal's in one that is really a metal, as r²SCAN's do in TaSe₂, though a real gap may also be wider."]}}